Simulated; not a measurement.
{"formula": "Ba2ZnZrS5", "space_group": "Cmc2_1", "property": "spin–orbit splittings at the band edges", "method": {"name": "r²SCAN with spin–orbit coupling", "program": "dft", "known_error": "In our tests on 11 semiconductors with no atom heavier than tellurium, r²SCAN's split-off energies were typically 5% under the measured ones (in Carrier and Wei, arXiv:cond-mat/0403409), while its gaps are usually too narrow, and its spin splittings have had only one test against measurement (Sakano et al., arXiv:1205.3005)."}, "notes": ["The bands, and so the gap, were made self-consistent with spin–orbit coupling, with no atom moved.", "Coordinates of k are in the reciprocal axes of the conventional cell.", "The remaining notes are on the crystal's structure and ground state.", "The gap in r²SCAN+rVV10 is typically 20 to 30% too narrow, by our tests."], "caution": "Some of these results are doubtful; see the notes after them.", "values": {"r²SCAN_gap_without_the_coupling_eV": 1.24, "r²SCAN_gap_with_the_coupling_eV": 1.23, "valence_top_at": "Γ", "conduction_bottom_at": "zone-boundary point k = (0, 1, 0)", "valence_spin_splitting_meV": 0, "valence_spin_splitting_coefficient_α_eV_Å": "under 0.05", "conduction_spin_splitting_meV": 0, "conduction_spin_splitting_coefficient_α_eV_Å": "under 0.05"}, "structure": {"cell": {"a": 3.963, "b": 17.829, "c": 12.6}, "sites": [["Ba", "4a", 0, 0.1123, 0], ["Ba", "4a", 0, 0.1271, 0.3777], ["Zn", "4a", 0, 0.4436, 0.2421], ["Zr", "4a", 0, 0.2084, 0.6739], ["S", "4a", 0, 0.0606, 0.6435], ["S", "4a", 0, 0.2885, 0.0398], ["S", "4a", 0, 0.307, 0.3119], ["S", "4a", 0, 0.3465, 0.6854], ["S", "4a", 0, 0.4991, 0.4026]], "relaxed_in": "r²SCAN+rVV10", "starting_structure": "a calculated one from the Alexandria database"}, "ground_state": {"method": "r²SCAN+rVV10", "program": "dft", "energy_above_hull_meV_per_atom": 24, "magnetic_order": "none"}, "notes_on_the_results": {"notes": ["Without the coupling, the valence edge at Γ has three levels within 111 meV. With it, the second pair of levels there lies 45 meV lower than the first, and the third 146 meV lower. The closest fit to one threefold level has a split-off energy of 84 meV. That doesn't count as a value, since without the coupling another level lies only 293 meV beyond them, and may be among those pairs.", "Without the coupling, the conduction edge isn't a threefold level that lies clear of the other bands, so it gets no split-off energy.", "Spins at the valence edge: the band's two branches lie within 1 meV of each other. Near Γ they have no splitting that is linear in k, or one with a coefficient under 0.05 eV Å. The fit gives about 0.031, which is too small to be resolved here.", "Spins at the conduction edge: the band's two branches lie within 1 meV of each other. Near the zone-boundary point k = (0, 1, 0) they have no splitting that is linear in k, or one with a coefficient under 0.05 eV Å. The fit gives about 0.005, which is too small to be resolved here."]}, "run_times": {"this_property": ["r²SCAN single point (18 atoms, 24 k-points): 19 s on 4 vCPUs (AMD EPYC).", "r²SCAN single point (18 atoms, 120 k-points): 14 s on 16 vCPUs (AMD EPYC).", "r²SCAN single point with band energies (18 atoms, 24 k-points, bands at 48 k-points): 18 s on 16 vCPUs (AMD EPYC).", "r²SCAN single point with band energies (18 atoms, 24 k-points, bands at 8 k-points): 20 s on 4 vCPUs (AMD EPYC).", "r²SCAN+SOC single point with band energies (18 atoms, 24 k-points, with a search for the band edges over many further k-points): 78 s on 16 vCPUs (AMD EPYC).", "Together these used 32 vCPU-minutes."]}}